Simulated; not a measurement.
{"formula": "KLiWO4·H2O", "space_group": "Pbca", "property": "electric field gradients and quadrupole couplings", "method": {"name": "r²SCAN", "program": "dft", "known_error": "In our tests on 74 crystals, 83 quadrupole couplings of various elements lay typically 10% from the measured ones, and within 25% four times in five, though small ones can be far off."}, "notes": ["The gradients are for atoms at rest. Vzz is the tensor's principal value of largest size. A coupling is the size of eQVzz/h, for the isotope's tabulated quadrupole moment Q (Stone, IAEA, INDC(NDS)-0833, 2021). A site's number counts its element's sites in the structure's order.", "Spin–orbit coupling is left out, which can move the gradients at and beside W. In our tests it moved some heavy elements' by next to nothing, and Bi's in Bi₂Se₃ by over half.", "We haven't compared a gradient at W with measurement, so the known error doesn't cover it.", "Our tests had no ²H. Where water or a CH₃, NH₃ or NH₄ group turns, a measured coupling is an average, and can be far smaller.", "The remaining notes are on the crystal's structure and ground state.", "In a wide-gap oxide of Ti, V, Nb, Ta, Mo or W, the gap in r²SCAN is typically 0 to 15% below the measured edge of absorption, by our tests."], "caution": "Some of these results are doubtful; see the notes after them.", "values": {"sites": {"K": {"Vzz_1e21_V_per_m2": -0.68, "asymmetry": 0.83, "isotope": "39K", "quadrupole_coupling_size_MHz": 0.992, "highest_NQR_line_MHz": 0.55}, "Li": {"Vzz_1e21_V_per_m2": -0.056, "asymmetry": 0.39, "Vzz_axis": "towards a neighbouring O", "isotope": "7Li", "quadrupole_coupling_size_MHz": 0.054, "highest_NQR_line_MHz": 0.028}, "W": {"Vzz_1e21_V_per_m2": -4.54, "asymmetry": 0.75}, "O1": {"Vzz_1e21_V_per_m2": -0.62, "asymmetry": 0.3, "isotope": "17O", "quadrupole_coupling_size_MHz": 0.387, "highest_NQR_line_MHz": 0.114}, "O2": {"Vzz_1e21_V_per_m2": 1.69, "asymmetry": 0.36, "isotope": "17O", "quadrupole_coupling_size_MHz": 1.05, "highest_NQR_line_MHz": 0.307}, "O3": {"Vzz_1e21_V_per_m2": -1.44, "asymmetry": 0.97, "isotope": "17O", "quadrupole_coupling_size_MHz": 0.891, "highest_NQR_line_MHz": 0.237}, "O4": {"Vzz_1e21_V_per_m2": -12.5, "asymmetry": 0.85, "isotope": "17O", "quadrupole_coupling_size_MHz": 7.73, "highest_NQR_line_MHz": 2.1}, "O5": {"Vzz_1e21_V_per_m2": 1.81, "asymmetry": 0.24, "isotope": "17O", "quadrupole_coupling_size_MHz": 1.12, "highest_NQR_line_MHz": 0.332}, "H1": {"Vzz_1e21_V_per_m2": 3.35, "asymmetry": 0.12, "isotope": "2H", "quadrupole_coupling_size_MHz": 0.231, "highest_NQR_line_MHz": 0.18}, "H2": {"Vzz_1e21_V_per_m2": 3.04, "asymmetry": 0.13, "isotope": "2H", "quadrupole_coupling_size_MHz": 0.21, "highest_NQR_line_MHz": 0.164}}}, "structure": {"cell": {"a": 7.691, "b": 12.837, "c": 10.628}, "sites": [["K", "8c", 0.1883, 0.1332, 0.197], ["Li", "8c", 0.0132, 0.1768, 0.9317], ["W", "8c", 0.0631, 0.6235, 0.87], ["O", "8c", 0.0334, 0.0031, 0.6669], ["O", "8c", 0.0666, 0.1945, 0.5191], ["O", "8c", 0.0809, 0.7012, 0.7316], ["O", "8c", 0.1384, 0.6056, 0.4462], ["O", "8c", 0.2251, 0.1007, 0.934], ["H", "8c", 0.1597, 0.5302, 0.4431], ["H", "8c", 0.2514, 0.6357, 0.4723]], "relaxed_in": "r²SCAN", "starting_structure": "a measured one from the Crystallography Open Database"}, "ground_state": {"method": "r²SCAN", "program": "dft", "energy_above_hull_meV_per_atom": 0, "magnetic_order": "none"}, "notes_on_the_results": {"notes": ["Where the asymmetry is near 1, Vzz's sign and axis say little."]}, "run_times": {"this_property": ["r²SCAN single point with electric field gradients (80 atoms, 54 k-points): 54 s on 16 vCPUs (AMD EPYC)."]}}